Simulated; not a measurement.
{"formula": "ScPtAl", "space_group": "Pnma", "property": "optical response and colour of a metal", "method": {"name": "r²SCAN", "program": "dft", "known_error": "In our tests on 21 metals, its reflectance near 633 nm missed the measured one by 4 percentage points in the median, but by 19 to 28 in copper, TiN and AuAl₂, and in an earlier test by 38 in VN."}, "notes": ["The spectrum is that of independent particles, without local fields or spin–orbit coupling. The free electrons' damping isn't calculated, but taken as 0.1 eV. The transitions between bands are smeared by 0.1 eV, and their lifetimes, which would smooth peaks and dips, are left out.", "A reflectance is a flat surface's at normal incidence, and the colour is that of its mirror reflection in daylight. They and ε are means over polarisations. The film is free-standing and has that mean ε, and the sunlight is AM1.5G. The sphere is far smaller than the wavelength, and a value for a range is a mean over photon energy.", "The lowest plasmon is taken as the first energy at which ε₁ rises through zero with an ε₂ under 2, or under 5 if that zero is sharp. The strongest peak of energy loss can lie far higher. Over 8 eV ε₁ often grazes zero, so the plasmon can be many eV wide, and another zero could have counted. Its energy hasn't been tested against measurement."], "caution": "The crystal's structure or ground state is in some doubt; see the notes after the results.", "values": {"unscreened_plasma_energy_of_free_electrons_eV": 3.71, "least_unscreened_plasma_energy_over_polarisations_eV": 2.82, "polarisation_of_plasmon_and_onset": "along a", "lowest_plasmon_eV": 15.38, "interband_onset_eV": null, "reflectance_percent": {"450 nm": 48, "550 nm": 50, "633 nm": 52, "650 nm": 53}, "permittivity_at_633_nm": {"ε1": -0.27, "ε2": 16}, "interband_ε2": {"0.5 eV": 45, "0.75 eV": 53, "1 eV": 43, "1.25 eV": 26, "1.5 eV": 21, "2 eV": 16, "3 eV": 11, "5 eV": 8.3}, "plasmonic_quality_−ε1/ε2_at_633_nm": 0.02, "colour_CIELAB": {"L*": 76, "a*": 0, "b*": 2, "C*": 2}, "sunlight_absorbed_by_an_opaque_piece_percent": 42, "daylight_through_a_10_nm_film_percent": 27, "width_of_hyperbolic_range_eV": 0.0, "absorption_of_a_small_sphere_in_water_um2_per_um3": {"400 to 700 nm": 18, "700 to 1350 nm": 5.7}, "mean_interband_ε2_from_800_to_2500_nm": 38}, "structure": {"cell": {"a": 6.468, "b": 4.301, "c": 7.535}, "sites": [["Sc", "4c", 0.0258, 0.25, 0.1827], ["Pt", "4c", 0.2623, 0.25, 0.8847], ["Al", "4c", 0.1496, 0.25, 0.5621]], "relaxed_in": "r²SCAN", "starting_structure": "a calculated one from the Open Quantum Materials Database"}, "ground_state": {"method": "r²SCAN", "program": "dft", "energy_above_hull_meV_per_atom": 0, "magnetic_order": "none"}, "notes_on_the_results": {"notes": ["The free electrons' plasma energy is 3.71 eV (4.2 along a, 4.0 along b and 2.8 along c). The plasmon is given for light polarised along a, where the crystal conducts best. That polarisation's ε₁ first rises through zero at 3.37 eV, but with an ε₂ of 8.8 that is too damped to count as a plasmon. The lowest zero that is sharp, or has little loss, is the plasmon at 15.38 eV.", "Up to 8 eV, the mean ε₂ of the transitions between bands has a local peak of 11 at 4.0 eV. For light polarised along a, the ε₂ of the transitions between bands is already over 1 at 0.3 eV, the lowest energy that is looked at, so no onset is given. A clear window, in which it stays under 1 just above the plasmon, is looked for only where the plasmon lies under 5 eV.", "At 633 nm, by axis, ε is −6.4 + 14i along a, −0.06 + 12i along b and 5.7 + 22i along c. Depending on the polarisation, it reflects 59% along a, 45% along b and 52% along c, a contrast of 14 points.", "The absorption of a small sphere of it in water has no strong, clear peak between 0.5 and 5 eV, but rises to 52 μm² per μm³ by 5 eV. The sphere's plasmon needs ε₁ near −3.5 and a small ε₂.", "From 0.44 eV to 3.66 eV, ε₁ is negative for one polarisation and positive for another, and that is the widest of several such stretches. But to count as hyperbolic it has to be larger in size than ε₂ in both, and no such range is 0.05 eV wide. Within that stretch it comes nearest at 0.52 eV, where ε is −24 + 78i along a, −22 + 50i along b and 14 + 35i along c.", "The remaining notes are on the crystal's structure and ground state.", "Learned potentials relaxed some other structures of this formula and put them higher, and DFT didn't calculate them, so one may still be lower."]}, "run_times": {"this_property": ["r²SCAN single point with independent-particle optics (12 atoms, 280 k-points, 102 empty bands): 34 min on 4 vCPUs (AMD EPYC)."]}}